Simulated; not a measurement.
{"title": "On GaN(0001), with three F for every four top Ga atoms, SiCl₄ hands one Cl to one Ga atom, and leaves with one of the surface's halogen atoms", "sort": "barrier of a ligand exchange", "process": "A model of a step in thermal atomic layer etching. Materials and reagents are varied systematically, so this pair needn't be a known or workable etch.", "equation": "F* + SiCl₄ → Cl* + SiFCl₃", "notation": "A star marks what is bound to the surface. Each gas is the one written molecule, though some would condense or form dimers, as those of Al and Ga do strongly.", "surface": "GaN(0001), with three F for every four top Ga atoms. The reacting atom is one of the top Ga atoms, chosen for its bonds to F. It starts with 3 N and 3 F as neighbours, of which no F is terminal. Only paths that hand the ligand to that atom were searched.", "series": [{"series": "On fluorides and fluorinated surfaces, SiCl₄ hands one Cl to a metal atom, and leaves with one of the surface's halogen atoms", "what_changes": "the surface", "here": "GaN(0001), with three F for every four top Ga atoms"}, {"series": "On GaN(0001), with three F for every four top Ga atoms, a reagent hands one Cl to one Ga atom, and leaves with one of the surface's halogen atoms", "what_changes": "the reagent", "here": "SiCl₄"}, {"series": "On GaN(0001), with three F for every four top Ga atoms, MCl₄ hands one Cl to one Ga atom, and leaves with one of the surface's halogen atoms", "what_changes": "the central atom M", "here": "Si"}, {"series": "On GaN(0001), with three F for every four top Ga atoms, a compound of Si hands one Cl to one Ga atom, and leaves with one of the surface's halogen atoms", "what_changes": "the ligands that stay", "here": "SiCl₄"}, {"series": "On GaN(0001), with three F for every four top Ga atoms, SiCl₄ hands one Cl after another to one Ga atom", "what_changes": "the number that the atom has already", "here": 0}, {"series": "On GaN(0001), with three F for every four top Ga atoms, SiL₄ hands one L to one Ga atom, and leaves with one of the surface's halogen atoms", "what_changes": "the ligand L", "here": "Cl"}], "method": {"slab": "The slab was cut from the bulk crystal, with 4 bilayers, and H on three in four of the back's N atoms, which fills its bands. The lowest 2 bilayers and those H are held. A search with a learned potential then led to a lower form of its top, which DFT confirmed and relaxed. For this record DFT relaxed all but the 76 held atoms of the slab's 152 (Ga₆₄N₆₄H₁₂F₁₂), in a periodic cell of 12.71 by 12.71 Å at 120° (1.40 nm²) that is 27.5 Å high.", "dft": "Plane-wave PAW DFT, with a cutoff of 570 eV (around which the plane waves fade out), the Γ point alone, Gaussian smearing of 0.02 eV and a dipole correction. Each gas is one molecule in a box, at the same cutoff. Structures were converged on r²SCAN+rVV10's own forces, to 0.03 eV/Å unless a doubt says otherwise, by our optimiser, in which a learned potential only chooses the next point. Each energy is then a single point with a search for lower electronic states, magnetic ones included. The values in HSE06-D3(BJ), rev-vdW-DF2, RPBE and ωB97M-V are such single points on r²SCAN+rVV10's structures, and not those methods' own minima or saddles. RPBE has no dispersion term, so can put a state that dispersion binds, as it does a large adsorbed molecule, far too high.", "search": "Paths were searched with the potential PET-MAD (PET-MAD-S 1.6, learned from r²SCAN without spin), with D3(BJ) added. From 64 choices of reacting atoms it relaxed 211 poses with the bonds half made, tried to climb from 34 of them to saddles, and drove the bonds from 20 other starts, and found 21 paths, repeats included. The choices were of these sorts: Si goes to a bridging F of the same Ga atom; Si goes to a bridging F that isn't bonded to that Ga atom; Si goes to a terminal F that isn't bonded to that Ga atom. 7 of the lowest paths were then tried in the DFT run that was kept. Each saddle has a negative curvature in DFT, and was followed down on both sides. A lower path, or another reaction altogether, may exist. Any barrier between the gas and the path's start wasn't searched for in DFT. Where a path's products lie above its saddle, it was ranked mostly by their energy in the potential. The potential also searched for deeper bound states, from about 30 starts in which the ligand had already passed. In r²SCAN+rVV10, none had a rise to the products over 0.1 eV above the path's largest.", "zero_point_terms": "They are harmonic, from the vibrations of 14 atoms at and around the reacting bonds, with all the others held.", "warnings": "The optimiser's points go through the program's interface for dynamics, which can warn of a trajectory's energy whenever the search jumps to an unrelated structure. A real change of electronic state at a given structure shows against its single point, and is then listed as a doubt."}, "known_errors": ["This sort missed our check against the temperatures at which chlorosilanes begin to exchange Cl for F on fluoride powders, which tests only an order. Over 14 cases, the path's highest point over the free reagent in r²SCAN+rVV10 put 16 of 22 like pairs (73%) in the measured order, where the mark was 75% and chance gives 50%. No other reagent or sort of surface was tested. Si(CH₃)₄, which doesn't react, lay above SiCl₄ on 5 of the 5 fluorides that have both values, where the mark was 5 of 6. No single step's measured barrier was found.", "A search with twice the effort and another seed led DFT to a highest saddle or a product over 0.1 eV lower in 8 of 28 repeated cases (by up to 1.19 eV), and to another sort of outcome in 3. On bare oxides alone, it found a lower one in 4 of 7. A finer k-mesh changed 14 cases' energies by 0.003 eV on average (0.4% of their mean size), and by at most 0.01.", "Molecules and crystals passed our check of the changes between like cases, against measured or tabulated enthalpies, which include the vibrations that these energies lack. r²SCAN+rVV10's mean errors, with their shares of the enthalpies' mean size, were 0.17 eV (5%) for 19 sublimations of halides, 0.10 eV (9%) for 13 gaseous dimers and adducts, 0.31 eV (33%) for 9 gas reactions that each exchange two to four F for Cl (half of it from InF₃ alone) and 0.33 eV (35%) for 4 reactions that form gaseous acetylacetonates. In the first two groups its values mostly lie above the enthalpies. On r²SCAN+rVV10's structures the four shares were 4, 8, 50 and 52% in HSE06-D3(BJ); 11, 10, 39 and 46% in rev-vdW-DF2; 43, 42, 41 and 53% in RPBE; 4, 5, 35 and 24% in ωB97M-V.", "Energies are electronic ones, extrapolated to no smearing, with no zero-point, thermal or entropy terms and no spin–orbit coupling. They hold for this slab and coverage, and the slab's size wasn't varied for this case."], "doubts": ["The slab is undoped, so the field of the crystal's spontaneous polarisation isn't screened by carriers.", "Some of these results are doubtful; see the notes after them."], "reacting_bonds": {"site_and_mechanism": "Si goes to a terminal F that isn't bonded to that Ga atom", "bonds_to_form": ["Cl156–Ga127", "Si153–F142"], "bonds_to_break": ["Si153–Cl156"]}, "outcome": "5 saddles were found on the path. The step's largest rise is from the path's end to the products apart.", "values": [{"quantity": "barrier", "definition": "The energy of saddle 1 less that of the adsorbed complex. It's the path's largest rise from a minimum to a later saddle. The path itself starts 0.10 eV above the latter, and no barrier between those two was calculated. Each method takes its own largest such value, among the sound states that it calculated, so in RPBE it's from intermediate 2 to saddle 4.", "eV": {"r²SCAN+rVV10": 0.14, "HSE06-D3(BJ)": 0.18, "rev-vdW-DF2": 0.12, "RPBE": 0.27, "ωB97M-V": 0.15}, "agreement": "The slab's 4 methods with dispersion span 0.06 eV, or 43% of r²SCAN+rVV10's value.", "zero_point_term_to_add_eV": {"r²SCAN+rVV10": 0.0}}, {"quantity": "saddle's energy from the gas", "definition": "The energy of saddle 1 less that of the reactants apart. It's negative where the saddle lies below the gas's level.", "eV": {"r²SCAN+rVV10": -0.84, "HSE06-D3(BJ)": -0.82, "rev-vdW-DF2": -0.55, "RPBE": 0.91, "ωB97M-V": -0.85}, "agreement": "The slab's 4 methods with dispersion agree on the sign, and span 0.30 eV, or 36% of r²SCAN+rVV10's value. RPBE, without dispersion, has the opposite sign to r²SCAN+rVV10.", "zero_point_term_to_add_eV": {"r²SCAN+rVV10": 0.0}}, {"quantity": "reverse barrier", "definition": "The energy of saddle 1 less that of the path's end. It's the largest such rise on the way back from the path's end. Each method takes its own largest such value, among the sound states that it calculated, so in HSE06-D3(BJ) it's from intermediate 2 to saddle 1.", "eV": {"r²SCAN+rVV10": 0.97, "HSE06-D3(BJ)": 1.01, "rev-vdW-DF2": 0.86, "RPBE": 0.96, "ωB97M-V": 1.01}, "agreement": "The slab's 4 methods with dispersion span 0.15 eV, or 15% of r²SCAN+rVV10's value.", "zero_point_term_to_add_eV": {"r²SCAN+rVV10": -0.03}}, {"quantity": "largest rise", "definition": "Each method's own largest rise from one state to a later one, between the reactants and the products, among the states that it calculated. In r²SCAN+rVV10 it's from the path's end to the products apart.", "eV": {"r²SCAN+rVV10": 0.98, "HSE06-D3(BJ)": 1.0, "rev-vdW-DF2": 0.66, "RPBE": 0.91, "ωB97M-V": 1.02}, "agreement": "The slab's 4 methods with dispersion span 0.36 eV, or 37% of r²SCAN+rVV10's value.", "zero_point_term_to_add_eV": {"r²SCAN+rVV10": -0.02}}, {"quantity": "adsorption energy", "definition": "The energy of the adsorbed complex less that of the reactants apart. It's negative where the gas binds. That state is a chemically bound adduct, with Si153–F146 formed. Only places near the reacting sites were searched.", "eV": {"r²SCAN+rVV10": -0.99, "HSE06-D3(BJ)": -1.0, "rev-vdW-DF2": -0.67, "RPBE": 0.75, "ωB97M-V": -1.0}, "agreement": "The slab's 4 methods with dispersion agree on the sign, and span 0.33 eV, or 33% of r²SCAN+rVV10's value. RPBE, without dispersion, has the opposite sign to r²SCAN+rVV10.", "zero_point_term_to_add_eV": {"r²SCAN+rVV10": 0.0}}, {"quantity": "reaction energy", "definition": "The energy of the products apart less that of the reactants apart. It's negative where the step releases energy. The surface after was relaxed from this path's end, and may not be in its lowest form.", "eV": {"r²SCAN+rVV10": -0.83, "HSE06-D3(BJ)": -0.82, "rev-vdW-DF2": -0.76, "RPBE": -0.48, "ωB97M-V": -0.84}, "agreement": "The slab's 4 methods with dispersion agree on the sign, and span 0.08 eV, or 10% of r²SCAN+rVV10's value. RPBE, without dispersion, has the same sign as r²SCAN+rVV10.", "zero_point_term_to_add_eV": {"r²SCAN+rVV10": 0.01}}, {"quantity": "reaction energy before anything leaves", "definition": "The energy of the path's end less that of the reactants apart.", "eV": {"r²SCAN+rVV10": -1.81, "HSE06-D3(BJ)": -1.8, "rev-vdW-DF2": -1.41, "RPBE": -0.05, "ωB97M-V": -1.86}, "agreement": "The slab's 4 methods with dispersion agree on the sign, and span 0.45 eV, or 25% of r²SCAN+rVV10's value. RPBE, without dispersion, has the same sign as r²SCAN+rVV10.", "zero_point_term_to_add_eV": {"r²SCAN+rVV10": 0.03}}, {"quantity": "desorption energy of what leaves", "definition": "The energy of the products apart less that of the path's end. It includes the surface's relaxation afterwards, and no barrier to it was searched for.", "eV": {"r²SCAN+rVV10": 0.98, "HSE06-D3(BJ)": 0.98, "rev-vdW-DF2": 0.66, "RPBE": -0.43, "ωB97M-V": 1.02}, "agreement": "The slab's 4 methods with dispersion agree on the sign, and span 0.36 eV, or 37% of r²SCAN+rVV10's value. RPBE, without dispersion, has the opposite sign to r²SCAN+rVV10.", "zero_point_term_to_add_eV": {"r²SCAN+rVV10": -0.02}}, {"quantity": "reaction energy once the surface has settled", "definition": "The same equation's energy, with the surface after in the lowest form that a separate search found for the ligand on that atom. It was relaxed by DFT, at a cutoff of 570 eV throughout, and no path to it was calculated. This record's doubts don't cover that form. In that form, a ligand is mainly bonded to a neighbouring Ga atom.", "eV": {"r²SCAN+rVV10": -0.99, "rev-vdW-DF2": -0.95, "RPBE": -0.77, "HSE06-D3(BJ)": -1.08, "ωB97M-V": -0.99}, "agreement": "The slab's 4 methods with dispersion agree on the sign, and span 0.13 eV, or 13% of r²SCAN+rVV10's value. RPBE, without dispersion, has the same sign as r²SCAN+rVV10."}], "rate_constants": {"about": "log₁₀ of rates in s⁻¹ over one saddle at one site, by harmonic transition-state theory. Each takes its method's energies, and r²SCAN+rVV10's quantum vibrations of the atoms that the zero-point terms cover, with those under 50 cm⁻¹ raised to that. The spread is that of the methods with dispersion. It isn't the whole error, since tunnelling, other paths, anharmonic motion and the other atoms' entropy are left out. None is given where a barrier is too low for the theory, or from a molecule that the method binds by under 3kT. They haven't been checked against measurements, and aren't rates of growth or etching.", "tables": [{"of": "From the gas over saddle 1. It's for a free site and an ideal gas at 1 Torr, and holds while adsorbed molecules mostly desorb again. None is given where they would mostly fill the site.", "rates": [{"celsius": 350, "log10_per_second": {"r²SCAN+rVV10": null, "HSE06-D3(BJ)": null, "rev-vdW-DF2": 4.3, "RPBE": -7.5, "ωB97M-V": null}}]}, {"of": "From the adsorbed complex over saddle 1. The molecule can desorb instead, so this doesn't rank gases by how readily they react. Another stretch of the step rises by more than this barrier, so the whole step can be slower.", "rates": [{"celsius": 150, "log10_per_second": {"r²SCAN+rVV10": 9.9, "HSE06-D3(BJ)": 9.4, "rev-vdW-DF2": 10.2, "RPBE": null, "ωB97M-V": 9.8}, "spread_in_decades": 0.8}, {"celsius": 250, "log10_per_second": {"r²SCAN+rVV10": 10.3, "HSE06-D3(BJ)": 9.9, "rev-vdW-DF2": 10.5, "RPBE": null, "ωB97M-V": 10.2}, "spread_in_decades": 0.6}, {"celsius": 350, "log10_per_second": {"r²SCAN+rVV10": 10.5, "HSE06-D3(BJ)": 10.1, "rev-vdW-DF2": 10.7, "RPBE": null, "ωB97M-V": 10.4}, "spread_in_decades": 0.6}]}, {"of": "Backwards from the path's end over saddle 1. The molecule can desorb instead, so this doesn't rank gases by how readily they react.", "rates": [{"celsius": 150, "log10_per_second": {"r²SCAN+rVV10": 0.5, "HSE06-D3(BJ)": 0.3, "rev-vdW-DF2": 1.7, "RPBE": null, "ωB97M-V": 0.0}, "spread_in_decades": 1.7}, {"celsius": 250, "log10_per_second": {"r²SCAN+rVV10": 2.6, "HSE06-D3(BJ)": 2.5, "rev-vdW-DF2": 3.6, "RPBE": null, "ωB97M-V": 2.2}, "spread_in_decades": 1.4}, {"celsius": 350, "log10_per_second": {"r²SCAN+rVV10": 4.1, "HSE06-D3(BJ)": 4.0, "rev-vdW-DF2": 4.9, "RPBE": null, "ωB97M-V": 3.8}, "spread_in_decades": 1.1}]}]}, "notes": ["Where two minima follow each other on the path, the saddle between them wasn't located. They can differ in conformation or in bonding.", "DFT's first path began with a bond already formed or parted, and the way there raised its top to -0.84 eV from the reactants apart in r²SCAN+rVV10. It then tried the proposed paths that start earlier and whose saddles lay below that. That gave a path whose saddles and end reach -0.82 eV, and whose reaction energy is -0.95 eV. It may have had no saddle, or a higher start. It was less sound or not clearly better, so this record gives the first. The first's reaction energy is -0.83 eV."], "states": {"about": "All of these are r²SCAN+rVV10's, unless a key names another method. An atom's number is its place in the cell, and a bonded neighbour is any atom within about 1.3 times the sum of the covalent radii, which at a saddle can be a mere contact. Energies count from the surface before the step, with any arriving gas far away. An imaginary wavenumber is from DFT's curvature along a direction that the optimiser's model gave, so its size is a lower limit. A slab's gap and edges are those of the whole thin slab at its k-points, surface states and underside included, so they aren't the material's own. Where a molecule has no bound empty level, its LUMO is a state of its box. The dipole is the whole cell's, and is positive where its positive end is on top. A bond is called parted once it's over a fifth longer than at first, so its atoms can still be bonded neighbours.", "in_order": [{"state": "the surface before the step", "is": "a minimum", "bonded_neighbours_Å": {"Ga127": "N107 1.98, N111 1.98, N100 1.99, F144 2.08, F147 2.12, F151 2.23", "F142": "Ga118 1.76"}, "bader_charges_e": {"Ga127": 1.9, "F142": -0.75}, "gap_eV": {"r²SCAN+rVV10": 2.46, "HSE06-D3(BJ)": 3.31}, "band_edges_from_the_vacuum_eV": {"r²SCAN+rVV10": {"highest_filled": -8.17, "lowest_empty": -5.71}, "HSE06-D3(BJ)": {"highest_filled": -8.77, "lowest_empty": -5.46}}, "dipole_e_Å": -3.0}, {"state": "the arriving gas", "is": "a molecule of SiCl₄", "lengths_Å": {"Si153–Cl156": 2.02}, "bonded_neighbours_Å": {"Si153": "Cl157 2.02, Cl154 2.02, Cl155 2.02, Cl156 2.02", "Cl156": "Si153 2.02"}, "bader_charges_e": {"Si153": 3.03, "Cl156": -0.76}, "homo_lumo_gap_eV": {"r²SCAN+rVV10": 7.08, "HSE06-D3(BJ)": 7.89}}, {"state": "the adsorbed complex", "is": "a minimum off the path, the lowest that was found with the gas whole, which may lie at another site", "energy_eV": -0.99, "lengths_Å": {"Si153–Cl156": 2.03, "Si153–F146": 1.77, "Cl155–Ga127": 2.39}, "bonded_neighbours_Å": {"Ga127": "N107 1.90, N111 1.91, N100 1.93, Cl155 2.39", "F146": "Si153 1.77, Ga116 1.99", "Si153": "F146 1.77, Cl156 2.03, Cl157 2.07, Cl154 2.17, Cl155 2.20", "Cl155": "Si153 2.20, Ga127 2.39", "Cl156": "Si153 2.03"}, "bader_charges_e": {"Ga127": 1.66, "F146": -0.86, "Si153": 3.04, "Cl155": -0.66, "Cl156": -0.72, "sum over the atoms from the gas": 0.25}, "gap_eV": {"r²SCAN+rVV10": 2.51, "HSE06-D3(BJ)": 3.35}, "dipole_e_Å": -2.66, "other_bonds_since_the_reactants": "Ga113–F150, Ga118–F152, Ga120–Cl154, Ga121–F144, Ga122–F145, Ga124–F142, Ga126–F148, Ga127–Cl155 and 1 more formed, and Ga118–F142, Ga120–F144, Ga121–F145, Ga122–F146, Ga126–F150, Ga127–F144, Ga127–F147 and Ga127–F151 parted"}, {"state": "the path's start", "is": "a minimum", "energy_eV": -0.89, "lengths_Å": {"Cl156–Ga127": 2.45, "Si153–F142": 4.06, "Si153–Cl156": 2.2}, "other_bonds_since_the_reactants": "Ga115–F145, Ga116–F142, Ga117–F150, Ga118–F148, Ga119–F152, Ga120–F149, Ga121–F144, Ga123–Cl157 and 4 more formed, and Ga115–F151, Ga117–F141, Ga117–F148, Ga118–F142, Ga119–F145, Ga121–F145, Ga122–F150, Ga123–F147 and 4 more parted"}, {"state": "saddle 1", "is": "a saddle", "energy_eV": -0.84, "lengths_Å": {"Cl156–Ga127": 2.36, "Si153–F142": 3.9, "Si153–Cl156": 2.36}, "angles_deg": {"Si153–Cl156–Ga127": 105, "Cl156–Si153–F142": 119}, "imaginary_wavenumber_per_cm": 59, "bonded_neighbours_Å": {"Ga127": "N111 1.91, N100 1.93, N107 1.97, Cl156 2.36", "F142": "Ga116 2.10, Ga128 2.12, Ga118 2.27", "Si153": "F147 1.68, Cl154 2.04, Cl155 2.06, Cl157 2.13, Cl156 2.36", "Cl156": "Ga127 2.36, Si153 2.36"}, "bader_charges_e": {"Ga127": 1.69, "F142": -0.78, "Si153": 3.04, "Cl156": -0.64}, "gap_eV": {"r²SCAN+rVV10": 2.48, "HSE06-D3(BJ)": 3.32}, "dipole_e_Å": -2.54, "other_bonds_since_the_reactants": "Ga115–F145, Ga116–F142, Ga117–F150, Ga118–F148, Ga119–F152, Ga120–F149, Ga121–F144, Ga123–Cl157 and 4 more formed, and Ga115–F151, Ga117–F141, Ga117–F148, Ga118–F142, Ga121–F145, Ga122–F150, Ga123–F147, Ga127–F144 and 2 more parted"}, {"state": "intermediate 1", "is": "a minimum", "energy_eV": -1.78, "lengths_Å": {"Cl156–Ga127": 2.55, "Si153–F142": 3.43, "Si153–Cl156": 3.81}, "other_bonds_since_the_reactants": "Ga115–F145, Ga116–F142, Ga117–Cl156, Ga118–F148, Ga119–F152, Ga120–F149, Ga121–F144, Ga123–Cl157 and 5 more formed, and Ga117–F141, Ga117–F148, Ga118–F142, Ga122–F150, Ga123–F147, Ga127–F147, Ga127–F151 and Ga128–F152 parted"}, {"state": "intermediate 2", "is": "a minimum", "energy_eV": -1.81, "lengths_Å": {"Cl156–Ga127": 4.15, "Si153–F142": 2.84, "Si153–Cl156": 4.82}, "bonded_neighbours_Å": {"Ga127": "F144 1.78, N111 1.91, N100 1.92, N107 1.94", "F142": "Ga118 1.78", "Si153": "F147 1.61, Cl154 1.99, Cl155 1.99, Cl157 2.08", "Cl156": "Ga117 2.17"}, "bader_charges_e": {"Ga127": 1.79, "F142": -0.77, "Si153": 3.13, "Cl156": -0.62}, "gap_eV": {"r²SCAN+rVV10": 2.52, "HSE06-D3(BJ)": 3.35}, "dipole_e_Å": -2.45, "other_bonds_since_the_reactants": "Ga114–F148, Ga115–F145, Ga117–Cl156, Ga119–F152, Ga120–F146, Ga120–F149, Ga123–Cl157, Ga126–F149 and 2 more formed, and Ga116–F146, Ga117–F141, Ga117–F148, Ga119–F145, Ga120–F144, Ga123–F147, Ga127–F147, Ga127–F151 and 1 more parted"}, {"state": "saddle 2", "is": "a saddle", "energy_eV": -1.71, "lengths_Å": {"Cl156–Ga127": 3.48, "Si153–F142": 2.87, "Si153–Cl156": 4.43}, "angles_deg": {"Si153–Cl156–Ga127": 66, "Cl156–Si153–F142": 120}, "imaginary_wavenumber_per_cm": 19, "bonded_neighbours_Å": {"Ga127": "F144 1.85, N111 1.90, N100 1.92, N107 1.95", "F142": "Ga118 1.78", "Si153": "F147 1.62, Cl154 1.98, Cl155 1.99, Cl157 2.07", "Cl156": "Ga117 2.19"}, "bader_charges_e": {"Ga127": 1.78, "F142": -0.76, "Si153": 3.12, "Cl156": -0.61}, "gap_eV": {"r²SCAN+rVV10": 2.52, "HSE06-D3(BJ)": 3.35}, "dipole_e_Å": -2.47, "other_bonds_since_the_reactants": "Ga115–F145, Ga116–F147, Ga117–Cl156, Ga119–F152, Ga120–F146, Ga120–F149, Ga123–Cl157, Ga128–F151 and 1 more formed, and Ga116–F146, Ga117–F141, Ga117–F148, Ga119–F145, Ga120–F144, Ga123–F147, Ga127–F147, Ga127–F151 and 1 more parted"}, {"state": "intermediate 3", "is": "a minimum", "energy_eV": -1.77, "lengths_Å": {"Cl156–Ga127": 2.65, "Si153–F142": 2.93, "Si153–Cl156": 4.43}, "other_bonds_since_the_reactants": "Ga115–F145, Ga117–Cl156, Ga119–F152, Ga120–F146, Ga123–Cl157, Ga126–F149, Ga128–F151 and F147–Si153 formed, and Ga116–F146, Ga117–F141, Ga117–F148, Ga119–F145, Ga123–F147, Ga127–F147, Ga127–F151 and Ga128–F152 parted"}, {"state": "intermediate 4", "is": "a minimum", "energy_eV": -1.75, "lengths_Å": {"Cl156–Ga127": 2.36, "Si153–F142": 2.87, "Si153–Cl156": 4.45}, "other_bonds_since_the_reactants": "Ga115–Cl156, Ga117–Cl156, Ga119–F152, Ga123–Cl157, Ga124–F151, Ga128–F151 and F147–Si153 formed, and Ga116–F146, Ga123–F147, Ga127–F147 and Ga127–F151 parted"}, {"state": "saddle 3", "is": "a saddle", "energy_eV": -1.68, "lengths_Å": {"Cl156–Ga127": 2.36, "Si153–F142": 2.27, "Si153–Cl156": 4.8}, "angles_deg": {"Si153–Cl156–Ga127": 75, "Cl156–Si153–F142": 119}, "imaginary_wavenumber_per_cm": 96, "bonded_neighbours_Å": {"Ga127": "N111 1.92, N100 1.97, N107 1.99, F144 2.23, Cl156 2.36", "F142": "Ga118 1.83, Si153 2.27", "Si153": "F147 1.63, F142 2.27, Cl154 1.99, Cl155 2.03, Cl157 2.09", "Cl156": "Ga127 2.36, Ga117 2.67, Ga115 2.80"}, "bader_charges_e": {"Ga127": 1.75, "F142": -0.78, "Si153": 3.12, "Cl156": -0.6}, "gap_eV": {"r²SCAN+rVV10": 2.52, "HSE06-D3(BJ)": 3.35}, "dipole_e_Å": -2.42, "other_bonds_since_the_reactants": "Ga115–Cl156, Ga117–Cl156, Ga119–F152, Ga123–Cl157, Ga124–F151, Ga128–F151 and F147–Si153 formed, and Ga116–F146, Ga123–F147, Ga127–F147 and Ga127–F151 parted"}, {"state": "intermediate 5", "is": "a minimum", "energy_eV": -1.79, "lengths_Å": {"Cl156–Ga127": 2.37, "Si153–F142": 1.81, "Si153–Cl156": 5.23}, "other_bonds_since_the_reactants": "Ga115–Cl156, Ga117–Cl156, Ga119–F152, Ga123–Cl157, Ga128–F151 and F147–Si153 formed, and Ga123–F147, Ga127–F147 and Ga127–F151 parted"}, {"state": "intermediate 6", "is": "a minimum", "energy_eV": -1.74, "lengths_Å": {"Cl156–Ga127": 2.49, "Si153–F142": 1.68, "Si153–Cl156": 5.42}, "other_bonds_since_the_reactants": "Ga115–Cl156, Ga116–F147, Ga117–Cl156, Ga119–F152, Ga123–Cl157, Ga128–F151 and F147–Si153 formed, and Ga116–F146, Ga123–F147, Ga127–F147, Ga127–F151 and Ga128–F152 parted"}, {"state": "saddle 4", "is": "a saddle", "energy_eV": -1.66, "lengths_Å": {"Cl156–Ga127": 2.49, "Si153–F142": 1.64, "Si153–Cl156": 5.48}, "angles_deg": {"Si153–Cl156–Ga127": 75, "Cl156–Si153–F142": 119}, "imaginary_wavenumber_per_cm": 90, "bonded_neighbours_Å": {"Ga127": "N111 1.91, N100 1.97, N107 1.98, F144 2.09, Cl156 2.49", "F142": "Si153 1.64, Ga118 2.10", "Si153": "F142 1.64, F147 2.23, Cl155 2.00, Cl154 2.02, Cl157 2.10", "Cl156": "Ga127 2.49, Ga117 2.50, Ga115 2.72"}, "bader_charges_e": {"Ga127": 1.76, "F142": -0.87, "Si153": 3.12, "Cl156": -0.6}, "gap_eV": {"r²SCAN+rVV10": 2.51, "HSE06-D3(BJ)": 3.34}, "dipole_e_Å": -2.44, "other_bonds_since_the_reactants": "Ga115–Cl156, Ga116–F147, Ga117–Cl156, Ga119–F152, Ga123–Cl157, Ga128–F151 and F147–Si153 formed, and Ga116–F146, Ga123–F147, Ga127–F147, Ga127–F151 and Ga128–F152 parted"}, {"state": "intermediate 7", "is": "a minimum", "energy_eV": -1.75, "lengths_Å": {"Cl156–Ga127": 2.46, "Si153–F142": 1.63, "Si153–Cl156": 5.68}, "other_bonds_since_the_reactants": "Ga115–Cl156, Ga116–F147, Ga117–Cl156, Ga119–F152, Ga123–Cl157 and Ga128–F151 formed, and Ga116–F146, Ga118–F142, Ga119–F145, Ga123–F147, Ga127–F147, Ga127–F151 and Ga128–F152 parted"}, {"state": "saddle 5", "is": "a saddle", "energy_eV": -1.75, "lengths_Å": {"Cl156–Ga127": 2.41, "Si153–F142": 1.63, "Si153–Cl156": 5.63}, "angles_deg": {"Si153–Cl156–Ga127": 82, "Cl156–Si153–F142": 110}, "imaginary_wavenumber_per_cm": 34, "bonded_neighbours_Å": {"Ga127": "N111 1.91, N100 1.96, N107 1.98, F144 2.21, Cl156 2.41", "F142": "Si153 1.63, Ga118 2.14", "Si153": "F142 1.63, Cl154 1.99, Cl155 1.99, Cl157 2.06", "Cl156": "Ga127 2.41, Ga117 2.53"}, "bader_charges_e": {"Ga127": 1.75, "F142": -0.87, "Si153": 3.12, "Cl156": -0.6}, "gap_eV": {"r²SCAN+rVV10": 2.5, "HSE06-D3(BJ)": 3.33}, "dipole_e_Å": -2.29, "other_bonds_since_the_reactants": "Ga115–F145, Ga116–F147, Ga117–Cl156, Ga119–F152, Ga123–Cl157, Ga124–F151 and Ga128–F151 formed, and Ga116–F146, Ga118–F142, Ga123–F147, Ga127–F147 and Ga127–F151 parted"}, {"state": "the path's end", "is": "a minimum", "energy_eV": -1.81, "lengths_Å": {"Cl156–Ga127": 2.32, "Si153–F142": 1.63, "Si153–Cl156": 5.6}, "bonded_neighbours_Å": {"Ga127": "N111 1.91, N100 1.95, N107 1.96, Cl156 2.32", "F142": "Si153 1.63, Ga118 2.12", "Si153": "F142 1.63, Cl154 1.99, Cl155 1.99, Cl157 2.05", "Cl156": "Ga127 2.32, Ga117 2.68"}, "bader_charges_e": {"Ga127": 1.71, "F142": -0.87, "Si153": 3.12, "Cl156": -0.6}, "gap_eV": {"r²SCAN+rVV10": 2.5, "HSE06-D3(BJ)": 3.33}, "dipole_e_Å": -2.35, "other_bonds_since_the_reactants": "Ga115–F145, Ga116–F147, Ga117–Cl156, Ga119–F152, Ga120–F146, Ga121–F144 and Ga124–F151 formed, and Ga116–F146, Ga118–F142, Ga120–F144, Ga121–F145, Ga123–F147, Ga127–F144, Ga127–F147 and Ga127–F151 parted"}, {"state": "the surface after the step", "is": "a minimum", "lengths_Å": {"Cl156–Ga127": 2.34}, "bonded_neighbours_Å": {"Ga127": "N111 1.91, N107 1.92, N100 1.94, Cl156 2.34", "Cl156": "Ga127 2.34, Ga115 2.74, Ga117 2.74"}, "bader_charges_e": {"Ga127": 1.7, "Cl156": -0.6}, "gap_eV": {"r²SCAN+rVV10": 2.48, "HSE06-D3(BJ)": 3.32}, "band_edges_from_the_vacuum_eV": {"r²SCAN+rVV10": {"highest_filled": -7.95, "lowest_empty": -5.48}, "HSE06-D3(BJ)": {"highest_filled": -8.55, "lowest_empty": -5.23}}, "dipole_e_Å": -2.83, "other_bonds_since_the_reactants": "Ga113–F150, Ga115–F145, Ga115–Cl156, Ga117–Cl156, Ga118–F147, Ga121–F144, Ga122–F152, Ga123–F141 and 4 more formed, and Ga113–F141, Ga121–F145, Ga122–F146, Ga123–F147, Ga124–F148, Ga127–F144, Ga127–F147, Ga127–F151 and 1 more parted"}, {"state": "the leaving gas", "is": "a molecule of SiCl₃F", "lengths_Å": {"Si153–F142": 1.57}, "bonded_neighbours_Å": {"F142": "Si153 1.57", "Si153": "F142 1.57, Cl157 2.01, Cl155 2.01, Cl154 2.01"}, "bader_charges_e": {"F142": -0.86, "Si153": 3.14}, "homo_lumo_gap_eV": {"r²SCAN+rVV10": 7.46, "HSE06-D3(BJ)": 8.18}}]}, "structures": {"about": "Positions in Å of the reacting groups and the atoms that hold them, with the vacuum along +z. The minima and saddles are r²SCAN+rVV10's. The slab is periodic in its plane, so two bonded atoms may be printed a cell apart.", "the path's start": "N100 4.80 10.11 14.83; N107 3.16 7.26 14.86; N111 1.64 10.03 14.68; Ga115 -0.05 9.24 15.35; Ga116 6.49 9.22 15.49; Ga117 1.48 6.31 15.29; Ga118 8.07 6.48 15.37; Ga123 4.81 6.36 15.32; Ga127 3.20 9.16 15.33; Ga128 9.54 9.18 15.44; F142 8.00 8.35 16.65; F144 3.09 11.48 16.71; F147 5.16 8.62 17.12; Si153 4.43 7.98 18.55; Cl154 5.68 9.09 19.69; Cl155 3.35 7.07 20.08; Cl156 2.57 8.75 17.66; Cl157 4.95 6.04 17.70", "saddle 1": "N100 4.80 10.10 14.85; N107 3.16 7.26 14.84; N111 1.63 10.03 14.69; Ga115 -0.05 9.24 15.35; Ga116 6.50 9.23 15.48; Ga117 1.48 6.31 15.29; Ga118 8.07 6.48 15.38; Ga123 4.80 6.36 15.29; Ga127 3.19 9.15 15.37; Ga128 9.55 9.18 15.43; F142 8.01 8.36 16.64; F144 3.08 11.48 16.71; F147 5.26 8.73 17.24; Si153 4.67 7.95 18.61; Cl154 6.32 8.50 19.67; Cl155 3.47 7.44 20.20; Cl156 2.65 8.70 17.62; Cl157 4.87 6.02 17.71", "saddle 2": "N100 4.80 10.08 14.68; N107 3.21 7.38 14.80; N111 1.54 9.97 14.63; Ga115 -0.11 9.23 15.41; Ga116 6.39 9.23 15.23; Ga117 1.56 6.50 15.42; Ga118 8.01 6.41 15.38; Ga123 4.80 6.42 15.24; Ga127 3.17 9.26 15.31; Ga128 9.69 9.22 15.38; F142 7.87 6.67 17.14; F144 3.23 10.37 16.80; F147 6.25 8.78 17.35; Si153 5.74 7.90 18.61; Cl154 7.21 7.54 19.88; Cl155 4.25 8.93 19.44; Cl156 1.53 7.13 17.51; Cl157 4.95 6.18 17.78", "saddle 3": "N100 4.75 9.98 14.72; N107 3.19 7.32 14.77; N111 1.57 10.06 14.69; Ga115 -0.01 9.15 15.38; Ga116 6.41 9.22 15.19; Ga117 1.58 6.36 15.46; Ga118 7.99 6.42 15.34; Ga123 4.77 6.41 15.24; Ga127 3.10 9.19 15.44; Ga128 9.65 9.28 15.39; F142 7.83 6.48 17.17; F144 3.45 10.99 16.71; F147 7.03 8.75 17.23; Si153 6.51 7.80 18.45; Cl154 7.83 7.21 19.82; Cl155 5.30 9.14 19.38; Cl156 1.89 8.31 17.26; Cl157 5.09 6.43 17.77", "saddle 4": "N100 4.82 9.96 14.72; N107 3.20 7.34 14.77; N111 1.61 10.05 14.65; Ga115 0.00 9.22 15.42; Ga116 6.45 9.18 15.36; Ga117 1.57 6.42 15.49; Ga118 7.99 6.40 15.19; Ga123 4.76 6.41 15.25; Ga127 3.14 9.21 15.41; Ga128 9.72 9.27 15.44; F142 7.97 6.51 17.29; F144 3.42 10.84 16.69; F147 6.82 8.65 17.09; Si153 6.94 6.92 18.49; Cl154 7.12 5.29 19.67; Cl155 7.43 8.45 19.70; Cl156 1.76 8.21 17.23; Cl157 4.97 6.70 17.81", "saddle 5": "N100 4.80 9.96 14.76; N107 3.20 7.31 14.75; N111 1.61 10.03 14.64; Ga115 -0.02 9.23 15.40; Ga116 6.45 9.19 15.39; Ga117 1.57 6.42 15.49; Ga118 7.98 6.41 15.21; Ga123 4.76 6.38 15.21; Ga127 3.13 9.18 15.41; Ga128 9.69 9.28 15.45; F142 7.96 6.19 17.34; F144 3.31 10.98 16.67; F147 7.01 8.68 17.03; Si153 7.03 6.33 18.67; Cl154 7.23 4.67 19.74; Cl155 7.63 7.89 19.75; Cl156 1.91 8.20 17.25; Cl157 5.11 6.53 17.97", "the path's end": "N100 4.69 10.01 14.82; N107 3.19 7.29 14.73; N111 1.54 10.05 14.68; Ga115 -0.07 9.19 15.41; Ga116 6.36 9.20 15.40; Ga117 1.58 6.35 15.45; Ga118 7.95 6.42 15.20; Ga123 4.74 6.34 15.22; Ga127 3.05 9.12 15.39; Ga128 9.51 9.31 15.37; F142 7.98 6.24 17.32; F144 2.77 11.31 16.81; F147 6.93 8.75 17.04; Si153 7.08 6.35 18.68; Cl154 7.35 4.69 19.72; Cl155 7.69 7.93 19.73; Cl156 2.01 8.27 17.27; Cl157 5.14 6.52 18.02"}, "notes_on_the_results": {"doubts": ["By intermediate 2, Ga119–F152 formed too. The equation doesn't show that, and the energies include it.", "By intermediate 3, Ga126–F149 formed too. The equation doesn't show that, and the energies include it.", "By intermediate 7, Ga128–F152 parted too. The equation doesn't show that, and the energies include it.", "By the surface after the step, Ga113–F150, Ga118–F147, Ga122–F152 and Ga128–F147 formed too. The equation doesn't show that, and the energies include it.", "In intermediate 1 the ligand has already passed, and Si153 has bonded to F147 in place of F142. The path then goes on to the named atom, and any saddle on that stretch may not be needed.", "At the path's start F142 has already moved 2.1 Å, and bonded to a new metal atom. That move's saddle wasn't sought, and may be the higher one.", "This path leaves the surface 0.16 eV above its lowest form, so its reaction energy, and any rise to its products, overstate what the exchange has to cost."]}, "run_times": ["search for a molecule's low forms with the learned potential OrbMol-v2, 2 runs (5 atoms): 13 to 18 s each on 8 vCPUs (AMD EPYC).", "search for the step's paths with the learned potential PET-MAD and D3(BJ) (157 atoms): 7,098 s on 16 vCPUs (Intel Xeon).", "r²SCAN+rVV10 relaxation, with the learned potential PET-MAD choosing the steps, 14 runs (152 to 157 atoms): 59 to 468 s each on 16 vCPUs (AMD EPYC, Intel Xeon, Intel Xeon 6975P-C, Intel Xeon Platinum 8488C).", "r²SCAN+rVV10 single point, with a search for lower electronic states, 33 runs (152 to 157 atoms): 87 to 324 s each on 16 vCPUs (AMD EPYC, AMD EPYC 9755, AMD EPYC 9R45, Intel Xeon, Intel Xeon 6975P-C, Intel Xeon Platinum 8375C).", "r²SCAN+rVV10 relaxation of a molecule in the DFT code, with the learned potential PET-MAD choosing the steps, 4 runs (5 atoms): 16 to 26 s each on 8 vCPUs (AMD EPYC).", "r²SCAN+rVV10 single point of a molecule in the DFT code, with a search for lower electronic states, 6 runs (5 atoms): 21 to 35 s each on 8 vCPUs (AMD EPYC, AMD EPYC 9755).", "r²SCAN+rVV10 search for saddles and their ends in the DFT code, with the learned potential PET-MAD choosing the steps, 6 runs (157 atoms): 279 to 7,419 s each on 16 vCPUs (AMD EPYC, Intel Xeon).", "rev-vdW-DF2 single point of a molecule in the DFT code, with a search for lower electronic states, 5 runs (5 atoms): 15 to 27 s each on 8 vCPUs (AMD EPYC, Intel Xeon).", "RPBE single point of a molecule in the DFT code, with a search for lower electronic states, 5 runs (5 atoms): 8 to 22 s each on 8 vCPUs (AMD EPYC, Intel Xeon).", "HSE06-D3(BJ) single point of a molecule in the DFT code, with a search for lower electronic states, 5 runs (5 atoms): 16 to 32 s each on 8 vCPUs (AMD EPYC).", "ωB97M-V single point of a molecule in the DFT code, with a search for lower electronic states, 5 runs (5 atoms): 55 to 99 s each on 8 vCPUs (AMD EPYC).", "rev-vdW-DF2 single point, with a search for lower electronic states, 3 runs (152 atoms): 62 to 170 s each on 16 vCPUs (AMD EPYC 9R45, Intel Xeon).", "RPBE single point, with a search for lower electronic states, 3 runs (152 atoms): 48 to 164 s each on 16 vCPUs (AMD EPYC, Intel Xeon).", "HSE06-D3(BJ) single point, with a search for lower electronic states (152 atoms): 17 s on one H100.", "ωB97M-V single point, with a search for lower electronic states (152 atoms): 40 s on one H100.", "rev-vdW-DF2 single points on 9 structures in the DFT code, with a search for lower electronic states (157 atoms): 658 s on 16 vCPUs (AMD EPYC).", "RPBE single points on 9 structures in the DFT code, with a search for lower electronic states (157 atoms): 826 s on 16 vCPUs (Intel Xeon).", "HSE06-D3(BJ) single points on 9 structures in the DFT code, with a search for lower electronic states (157 atoms): 183 s on one H100.", "ωB97M-V single points on 9 structures in the DFT code, with a search for lower electronic states (157 atoms): 404 s on one H100.", "r²SCAN+rVV10 force constants by finite differences in the DFT code, 17 runs (152 to 157 atoms): 614 to 2,429 s each on 16 vCPUs (AMD EPYC, Intel Xeon, Intel Xeon 6975P-C).", "r²SCAN+rVV10 force constants by finite differences in the DFT code, 3 runs (5 atoms): 74 to 115 s each on 8 vCPUs (AMD EPYC).", "rev-vdW-DF2 single points on 6 structures in the DFT code, with a search for lower electronic states (157 atoms): 1,155 s on 16 vCPUs (Intel Xeon Platinum 8259CL).", "RPBE single points on 6 structures in the DFT code, with a search for lower electronic states (157 atoms): 436 s on 16 vCPUs (AMD EPYC).", "HSE06-D3(BJ) single points on 6 structures in the DFT code, with a search for lower electronic states (157 atoms): 109 s on one H100.", "ωB97M-V single points on 6 structures in the DFT code, with a search for lower electronic states (157 atoms): 217 s on one H100.", "search for bound states with the learned potential PET-MAD and D3(BJ) (157 atoms): 428 s on 16 vCPUs (AMD EPYC).", "HSE06-D3(BJ) single point, with a search for lower electronic states, 2 runs (152 atoms): 371 to 1,282 s each on 16 vCPUs (AMD EPYC, Intel Xeon).", "ωB97M-V single point, with a search for lower electronic states, 2 runs (152 atoms): 1,435 to 4,003 s each on 16 vCPUs (Intel Xeon).", "search for low forms with the learned potential PET-MAD and D3(BJ) (152 atoms): 1,244 s on 16 vCPUs (Intel Xeon).", "r²SCAN+rVV10 relaxation of a molecule in the DFT code, with the learned potential OrbMol-v2 choosing the steps, 2 runs (5 atoms): 16 to 17 s each on 16 vCPUs (AMD EPYC)."]}